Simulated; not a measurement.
{"material": "amorphous Ga₀.₆Al₀.₄O₁.₅ on 4H-SiC", "family": "amorphous insulators on GaN and silicon carbide", "design": {"channel": "4H-SiC", "host": "Ga", "guest": "Al", "share": 0.4, "nitrogen": 0}, "what": "one periodic stack of amorphous Ga₀.₆Al₀.₄O₁.₅ and 4H-SiC(0001), with two interfaces", "formula": "Al18Ga28C120H24O81Si120", "method": "Quenched from the melt with the learned potential PET-MAD, and partly relaxed in r²SCAN with the channel's inner planes held. The barriers use this stack's line-up, HSE06 edges for the channel, and dielectric-dependent PBE0 edges for the vibrating glass. The channel is two mirrored halves, whose backs are capped with hydrogen and face each other across a gap.", "check_against_measurements": {"summary": "Barriers for holes were compared with 18 photoemission values from three groups, mostly of simple oxides on GaN. A change of insulator within one group's values was 0.63 eV off, against 1.03 eV for predicting no change, but among the metal oxides alone it was hardly better than predicting no change. Barriers for electrons failed the same check (1.6 eV off, no better than no change), and oxynitrides, the interface's own dipole and the other properties are unchecked.", "properties": {"barrier for holes": {"bar": "missed, with an error in a change of 0.63 eV, where 0.5 was allowed and predicting no change gives 1.03", "least_change_taken_as_resolved": "0.65 eV"}}, "failed": {"barrier for electrons": "an error in a change of 1.63 eV, against a bar of 0.50 and 1.60 for predicting no change"}}, "known_limit": "Against 12 measured cases on GaN and SiC, ten of this method's conduction edges were within about 0.8 eV, as often high as low. MgO's was about 3 eV too low, and that of an oxide of Al and Ti 1.5 eV too high. So a change in the barrier for electrons between insulators was no better than predicting none.", "caveats": ["By our own rule, a cell is partly crystallised if its cations' strongest Bragg peak is over half a perfect crystal's. Glassy ones have 0.15 to 0.4 of it, and some lie between.", "The hybrid's gaps of these glasses can miss those of real films by about 2 eV either way. Silica's is 9.9 eV against a measured 8.9 (Afanas'ev and Stesmans, 2000), and MgO's barriers on GaN are 2.3 eV for holes and 0.1 for electrons, against a measured 1.2 and 2.8 (Supardan and colleagues, 2019)."], "quench_ps": 13.8, "partly_crystallised": false, "strongest_bragg_peak_of_the_cations": 0.235, "barriers_ev": {"electrons": -0.013, "holes": 2.259}, "r2scan_gap_at_one_k_point_ev": 2.544, "largest_force_left_ev_angstrom": 0.117, "structure_from_learned_potential": {"lattice_angstrom": [[9.228, 5.328, 0.0], [-9.228, 5.328, 0.0], [0.0, 0.0, 44.634]], "sites_fractional": [["Si", 0.997, 0.4932, 0.6115], ["Si", 0.1635, 0.8296, 0.6135], ["Si", 0.9939, 0.9967, 0.6163], ["Si", 0.1625, 0.3302, 0.6158], ["Si", 0.3357, 0.6657, 0.6124], ["Si", 0.3361, 0.1653, 0.6168], ["Si", 0.5018, 0.4997, 0.6134], ["Si", 0.6662, 0.8334, 0.6121], ["Si", 0.4998, 0.9971, 0.6133], ["Si", 0.6644, 0.3369, 0.614], ["Si", 0.8366, 0.6656, 0.6136], ["Si", 0.8284, 0.1631, 0.6138], ["C", 0.1659, 0.6636, 0.5998], ["C", 0.3317, 0.9971, 0.6009], ["C", 0.1662, 0.1638, 0.6028], ["C", 0.3321, 0.4968, 0.6007], ["C", 0.4994, 0.8323, 0.5983], ["C", 0.4972, 0.3319, 0.5998], ["C", 0.6691, 0.6661, 0.5996], ["C", 0.8321, 0.9998, 0.5996], ["C", 0.6638, 0.1673, 0.6005], ["C", 0.8327, 0.4986, 0.5991], ["C", 0.0, 0.8335, 0.6003], ["C", 0.9974, 0.3279, 0.5991], ["Si", 0.1667, 0.6664, 0.5573], ["Si", 0.3327, 0.9998, 0.558], ["Si", 0.1667, 0.1662, 0.559], ["Si", 0.3328, 0.4989, 0.5578], ["Si", 0.4999, 0.8334, 0.5568], ["Si", 0.499, 0.3327, 0.5577], ["Si", 0.6673, 0.6664, 0.5574], ["Si", 0.8336, 0.0003, 0.5576], ["Si", 0.6662, 0.1669, 0.5578], ["Si", 0.8327, 0.4996, 0.5571], ["Si", 1.0, 0.8338, 0.5578], ["Si", 0.9995, 0.3319, 0.5573], ["C", 0.1667, 0.5, 0.5436], ["C", 0.3333, 0.8333, 0.5436], ["C", 0.1667, 1.0, 0.5436], ["C", 0.3333, 0.3333, 0.5436], ["C", 0.5, 0.6667, 0.5436], ["C", 0.5, 0.1667, 0.5436], ["C", 0.6667, 0.5, 0.5436], ["C", 0.8333, 0.8333, 0.5436], ["C", 0.6667, 1.0, 0.5436], ["C", 0.8333, 0.3333, 0.5436], ["C", 0.0, 0.6667, 0.5436], ["C", 0.0, 0.1667, 0.5436], ["Si", 0.1667, 0.5, 0.5012], ["Si", 0.3333, 0.8333, 0.5012], ["Si", 0.1667, 1.0, 0.5012], ["Si", 0.3333, 0.3333, 0.5012], ["Si", 0.5, 0.6667, 0.5012], ["Si", 0.5, 0.1667, 0.5012], ["Si", 0.6667, 0.5, 0.5012], ["Si", 0.8333, 0.8333, 0.5012], ["Si", 0.6667, 1.0, 0.5012], ["Si", 0.8333, 0.3333, 0.5012], ["Si", 0.0, 0.6667, 0.5012], ["Si", 0.0, 0.1667, 0.5012], ["C", 0.1667, 0.6667, 0.487], ["C", 0.3333, 0.0, 0.487], ["C", 0.1667, 0.1667, 0.487], ["C", 0.3333, 0.5, 0.487], ["C", 0.5, 0.8333, 0.487], ["C", 0.5, 0.3333, 0.487], ["C", 0.6667, 0.6667, 0.487], ["C", 0.8333, 0.0, 0.487], ["C", 0.6667, 0.1667, 0.487], ["C", 0.8333, 0.5, 0.487], ["C", 0.0, 0.8333, 0.487], ["C", 0.0, 0.3333, 0.487], ["Si", 0.1667, 0.6667, 0.4447], ["Si", 0.3333, 0.0, 0.4447], ["Si", 0.1667, 0.1667, 0.4447], ["Si", 0.3333, 0.5, 0.4447], ["Si", 0.5, 0.8333, 0.4447], ["Si", 0.5, 0.3333, 0.4447], ["Si", 0.6667, 0.6667, 0.4447], ["Si", 0.8333, 0.0, 0.4447], ["Si", 0.6667, 0.1667, 0.4447], ["Si", 0.8333, 0.5, 0.4447], ["Si", 0.0, 0.8333, 0.4447], ["Si", 0.0, 0.3333, 0.4447], ["C", 1.0, 0.5, 0.4308], ["C", 0.1667, 0.8333, 0.4308], ["C", 0.0, 0.0, 0.4308], ["C", 0.1667, 0.3333, 0.4308], ["C", 0.3333, 0.6667, 0.4308], ["C", 0.3333, 0.1667, 0.4308], ["C", 0.5, 0.5, 0.4308], ["C", 0.6667, 0.8333, 0.4308], ["C", 0.5, 1.0, 0.4308], ["C", 0.6667, 0.3333, 0.4308], ["C", 0.8333, 0.6667, 0.4308], ["C", 0.8333, 0.1667, 0.4308], ["Si", 1.0, 0.5, 0.3883], ["Si", 0.1667, 0.8333, 0.3883], ["Si", 0.0, 0.0, 0.3883], ["Si", 0.1667, 0.3333, 0.3883], ["Si", 0.3333, 0.6667, 0.3883], ["Si", 0.3333, 0.1667, 0.3883], ["Si", 0.5, 0.5, 0.3883], ["Si", 0.6667, 0.8333, 0.3883], ["Si", 0.5, 1.0, 0.3883], ["Si", 0.6667, 0.3333, 0.3883], ["Si", 0.8333, 0.6667, 0.3883], ["Si", 0.8333, 0.1667, 0.3883], ["C", 0.1667, 0.6667, 0.3742], ["C", 0.3333, 0.0, 0.3742], ["C", 0.1667, 0.1667, 0.3742], ["C", 0.3333, 0.5, 0.3742], ["C", 0.5, 0.8333, 0.3742], ["C", 0.5, 0.3333, 0.3742], ["C", 0.6667, 0.6667, 0.3742], ["C", 0.8333, 0.0, 0.3742], ["C", 0.6667, 0.1667, 0.3742], ["C", 0.8333, 0.5, 0.3742], ["C", 0.0, 0.8333, 0.3742], ["C", 0.0, 0.3333, 0.3742], ["H", 0.1667, 0.6667, 0.3502], ["H", 0.3333, 0.0, 0.3502], ["H", 0.1667, 0.1667, 0.3502], ["H", 0.3333, 0.5, 0.3502], ["H", 0.5, 0.8333, 0.3502], ["H", 0.5, 0.3333, 0.3502], ["H", 0.6667, 0.6667, 0.3502], ["H", 0.8333, 0.0, 0.3502], ["H", 0.6667, 0.1667, 0.3502], ["H", 0.8333, 0.5, 0.3502], ["H", 0.0, 0.8333, 0.3502], ["H", 0.0, 0.3333, 0.3502], ["Si", 0.9968, 0.5048, 0.0005], ["Si", 0.1654, 0.8316, 0.9976], ["Si", 0.9969, 0.0053, 0.0005], ["Si", 0.1632, 0.3374, 0.0016], ["Si", 0.3365, 0.6694, 0.9988], ["Si", 0.3241, 0.1682, 0.997], ["Si", 0.5017, 0.5017, 0.9991], ["Si", 0.6665, 0.8372, 0.001], ["Si", 0.4981, 0.0013, 0.0005], ["Si", 0.6637, 0.3338, 0.0011], ["Si", 0.8295, 0.6689, 0.0007], ["Si", 0.8303, 0.1701, 0.0003], ["C", 0.1678, 0.6684, 0.0131], ["C", 0.3283, 0.0014, 0.012], ["C", 0.1633, 0.1698, 0.0144], ["C", 0.334, 0.5026, 0.0134], ["C", 0.4985, 0.834, 0.0145], ["C", 0.4949, 0.3314, 0.0133], ["C", 0.6656, 0.6697, 0.0144], ["C", 0.8314, 0.004, 0.0147], ["C", 0.6649, 0.1685, 0.0145], ["C", 0.8308, 0.5028, 0.0149], ["C", 0.0001, 0.8359, 0.0125], ["C", 0.9961, 0.3374, 0.0143], ["Si", 0.1673, 0.6672, 0.056], ["Si", 0.3318, 0.0002, 0.0554], ["Si", 0.1666, 0.1671, 0.0564], ["Si", 0.334, 0.5007, 0.0561], ["Si", 0.4993, 0.8328, 0.0565], ["Si", 0.4984, 0.3323, 0.0559], ["Si", 0.6664, 0.6669, 0.0565], ["Si", 0.833, 0.0009, 0.0567], ["Si", 0.6664, 0.1668, 0.0566], ["Si", 0.8329, 0.5004, 0.0568], ["Si", 0.0005, 0.8337, 0.0558], ["Si", 0.999, 0.3339, 0.0566], ["C", 0.1667, 0.5, 0.0704], ["C", 0.3333, 0.8333, 0.0704], ["C", 0.1667, 1.0, 0.0704], ["C", 0.3333, 0.3333, 0.0704], ["C", 0.5, 0.6667, 0.0704], ["C", 0.5, 0.1667, 0.0704], ["C", 0.6667, 0.5, 0.0704], ["C", 0.8333, 0.8333, 0.0704], ["C", 0.6667, 1.0, 0.0704], ["C", 0.8333, 0.3333, 0.0704], ["C", 0.0, 0.6667, 0.0704], ["C", 0.0, 0.1667, 0.0704], ["Si", 0.1667, 0.5, 0.1128], ["Si", 0.3333, 0.8333, 0.1128], ["Si", 0.1667, 1.0, 0.1128], ["Si", 0.3333, 0.3333, 0.1128], ["Si", 0.5, 0.6667, 0.1128], ["Si", 0.5, 0.1667, 0.1128], ["Si", 0.6667, 0.5, 0.1128], ["Si", 0.8333, 0.8333, 0.1128], ["Si", 0.6667, 1.0, 0.1128], ["Si", 0.8333, 0.3333, 0.1128], ["Si", 0.0, 0.6667, 0.1128], ["Si", 0.0, 0.1667, 0.1128], ["C", 0.1667, 0.6667, 0.127], ["C", 0.3333, 0.0, 0.127], ["C", 0.1667, 0.1667, 0.127], ["C", 0.3333, 0.5, 0.127], ["C", 0.5, 0.8333, 0.127], ["C", 0.5, 0.3333, 0.127], ["C", 0.6667, 0.6667, 0.127], ["C", 0.8333, 0.0, 0.127], ["C", 0.6667, 0.1667, 0.127], ["C", 0.8333, 0.5, 0.127], ["C", 0.0, 0.8333, 0.127], ["C", 0.0, 0.3333, 0.127], ["Si", 0.1667, 0.6667, 0.1692], ["Si", 0.3333, 0.0, 0.1692], ["Si", 0.1667, 0.1667, 0.1692], ["Si", 0.3333, 0.5, 0.1692], ["Si", 0.5, 0.8333, 0.1692], ["Si", 0.5, 0.3333, 0.1692], ["Si", 0.6667, 0.6667, 0.1692], ["Si", 0.8333, 0.0, 0.1692], ["Si", 0.6667, 0.1667, 0.1692], ["Si", 0.8333, 0.5, 0.1692], ["Si", 0.0, 0.8333, 0.1692], ["Si", 0.0, 0.3333, 0.1692], ["C", 1.0, 0.5, 0.1832], ["C", 0.1667, 0.8333, 0.1832], ["C", 0.0, 0.0, 0.1832], ["C", 0.1667, 0.3333, 0.1832], ["C", 0.3333, 0.6667, 0.1832], ["C", 0.3333, 0.1667, 0.1832], ["C", 0.5, 0.5, 0.1832], ["C", 0.6667, 0.8333, 0.1832], ["C", 0.5, 1.0, 0.1832], ["C", 0.6667, 0.3333, 0.1832], ["C", 0.8333, 0.6667, 0.1832], ["C", 0.8333, 0.1667, 0.1832], ["Si", 1.0, 0.5, 0.2256], ["Si", 0.1667, 0.8333, 0.2256], ["Si", 0.0, 0.0, 0.2256], ["Si", 0.1667, 0.3333, 0.2256], ["Si", 0.3333, 0.6667, 0.2256], ["Si", 0.3333, 0.1667, 0.2256], ["Si", 0.5, 0.5, 0.2256], ["Si", 0.6667, 0.8333, 0.2256], ["Si", 0.5, 1.0, 0.2256], ["Si", 0.6667, 0.3333, 0.2256], ["Si", 0.8333, 0.6667, 0.2256], ["Si", 0.8333, 0.1667, 0.2256], ["C", 0.1667, 0.6667, 0.2398], ["C", 0.3333, 0.0, 0.2398], ["C", 0.1667, 0.1667, 0.2398], ["C", 0.3333, 0.5, 0.2398], ["C", 0.5, 0.8333, 0.2398], ["C", 0.5, 0.3333, 0.2398], ["C", 0.6667, 0.6667, 0.2398], ["C", 0.8333, 0.0, 0.2398], ["C", 0.6667, 0.1667, 0.2398], ["C", 0.8333, 0.5, 0.2398], ["C", 0.0, 0.8333, 0.2398], ["C", 0.0, 0.3333, 0.2398], ["H", 0.1667, 0.6667, 0.2637], ["H", 0.3333, 0.0, 0.2637], ["H", 0.1667, 0.1667, 0.2637], ["H", 0.3333, 0.5, 0.2637], ["H", 0.5, 0.8333, 0.2637], ["H", 0.5, 0.3333, 0.2637], ["H", 0.6667, 0.6667, 0.2637], ["H", 0.8333, 0.0, 0.2637], ["H", 0.6667, 0.1667, 0.2637], ["H", 0.8333, 0.5, 0.2637], ["H", 0.0, 0.8333, 0.2637], ["H", 0.0, 0.3333, 0.2637], ["O", 0.988, 0.4767, 0.6485], ["O", 0.7101, 0.3998, 0.7528], ["O", 0.5492, 0.4177, 0.8006], ["O", 0.8412, 0.5223, 0.6985], ["O", 0.3309, 0.7926, 0.8542], ["Al", 0.9912, 0.3155, 0.7427], ["O", 0.6919, 0.7046, 0.6924], ["O", 0.4979, 0.9853, 0.6502], ["O", 0.0471, 0.1062, 0.8304], ["O", 0.6957, 0.2394, 0.9068], ["O", 0.2558, 0.3666, 0.9146], ["Al", 0.7823, 0.1636, 0.8311], ["O", 0.1563, 0.8088, 0.6509], ["O", 0.2286, 0.6388, 0.9091], ["Al", 0.8105, 0.6563, 0.773], ["O", 0.9316, 0.3271, 0.8121], ["Ga", 0.6932, 0.5384, 0.679], ["Al", 0.2231, 0.3165, 0.7641], ["Ga", 0.9636, 0.0405, 0.7926], ["O", 0.4256, 0.918, 0.9105], ["Al", 0.609, 0.0249, 0.6844], ["O", 0.94, 0.3221, 0.7042], ["O", 0.817, 0.508, 0.9207], ["O", 0.0376, 0.7612, 0.8455], ["O", 0.7948, 0.2185, 0.7517], ["O", 0.6749, 0.3439, 0.9642], ["O", 0.9939, 0.1003, 0.9128], ["O", 0.6203, 0.1888, 0.6964], ["Al", 0.0168, 0.8499, 0.8765], ["Ga", 0.5438, 0.4095, 0.7468], ["O", 0.8328, 0.8199, 0.7916], ["O", 0.2656, 0.718, 0.7489], ["Ga", 0.3118, 0.8091, 0.6708], ["Ga", 0.2121, 0.7868, 0.8262], ["O", 0.0521, 0.7769, 0.9091], ["Ga", 0.9864, 0.3768, 0.8773], ["Ga", 0.414, 0.4282, 0.891], ["O", 0.8545, 0.8701, 0.8714], ["O", 0.7051, 0.9505, 0.7016], ["Al", 0.0525, 0.9042, 0.7397], ["O", 0.9771, 0.7225, 0.7536], ["O", 0.1396, 0.333, 0.6519], ["O", 0.433, 0.9063, 0.702], ["Ga", 0.7737, 0.3414, 0.7185], ["Ga", 0.8398, 0.9075, 0.6825], ["O", 0.8236, 0.6581, 0.9634], ["O", 0.9328, 0.9183, 0.7171], ["O", 0.1903, 0.4085, 0.7343], ["O", 0.1453, 0.8012, 0.9601], ["Ga", 0.8243, 0.3295, 0.9384], ["Ga", 0.4381, 0.4775, 0.8189], ["Ga", 0.8359, 0.0202, 0.9399], ["Al", 0.1028, 0.668, 0.7703], ["Al", 0.1194, 0.4453, 0.8169], ["O", 0.4702, 0.0398, 0.7616], ["Ga", 0.6281, 0.7661, 0.7281], ["O", 0.8286, 0.1744, 0.9628], ["O", 0.9989, 0.3758, 0.9178], ["O", 0.6566, 0.3561, 0.6504], ["Al", 0.8278, 0.3758, 0.7825], ["O", 0.8623, 0.4382, 0.8637], ["O", 0.3543, 0.6787, 0.6495], ["Al", 0.3116, 0.6462, 0.8737], ["O", 0.6746, 0.8529, 0.9641], ["O", 0.5592, 0.6837, 0.8257], ["O", 0.3489, 0.353, 0.8523], ["Al", 0.6914, 0.3927, 0.8859], ["O", 0.9901, 0.0216, 0.964], ["O", 0.102, 0.0213, 0.7716], ["O", 0.8432, 0.5455, 0.7996], ["O", 0.9725, 0.984, 0.6521], ["Al", 0.6564, 0.4842, 0.9437], ["Ga", 0.6614, 0.8193, 0.7966], ["Ga", 0.5155, 0.6702, 0.6695], ["O", 0.1399, 0.0402, 0.8752], ["O", 0.9893, 0.5131, 0.9633], ["Ga", 0.2391, 0.8178, 0.921], ["O", 0.677, 0.9549, 0.914], ["Ga", 0.2931, 0.0546, 0.7749], ["O", 0.6737, 0.2179, 0.8034], ["O", 0.7702, 0.0277, 0.8024], ["O", 0.1653, 0.4804, 0.8564], ["Ga", 0.5203, 0.8638, 0.942], ["O", 0.5249, 0.5062, 0.9634], ["O", 0.2954, 0.1663, 0.9607], ["O", 0.3616, 0.1678, 0.6529], ["O", 0.1645, 0.6522, 0.6932], ["O", 0.8254, 0.1682, 0.6508], ["O", 0.5583, 0.269, 0.8609], ["Ga", 0.1571, 0.1912, 0.9396], ["O", 0.4431, 0.6534, 0.7079], ["Ga", 0.2561, 0.5905, 0.7206], ["O", 0.356, 0.2699, 0.7567], ["Ga", 0.6635, 0.7126, 0.8634], ["O", 0.0323, 0.2102, 0.7678], ["Al", 0.9631, 0.6532, 0.9414], ["O", 0.1348, 0.6089, 0.8063], ["O", 0.4732, 0.6273, 0.8816], ["Ga", 0.5418, 0.2616, 0.8216], ["Ga", 0.1893, 0.4838, 0.9349], ["O", 0.3448, 0.1243, 0.8149], ["O", 0.2121, 0.8567, 0.7894], ["O", 0.5626, 0.4235, 0.9089], ["O", 0.516, 0.5146, 0.6504], ["Al", 0.3547, 0.9006, 0.7369], ["Al", 0.9807, 0.3184, 0.6668], ["O", 0.9922, 0.4735, 0.7586], ["Ga", 0.8726, 0.5827, 0.8395], ["O", 0.2625, 0.4239, 0.7986], ["Al", 0.5124, 0.2499, 0.6767], ["O", 0.3484, 0.6726, 0.9612], ["O", 0.6426, 0.6182, 0.7532], ["Ga", 0.9971, 0.6247, 0.6735], ["O", 0.235, 0.9645, 0.7318], ["O", 0.7228, 0.5773, 0.862], ["O", 0.6584, 0.8342, 0.6484], ["O", 0.1523, 0.3396, 0.9649], ["O", 0.6284, 0.0375, 0.8512], ["O", 0.5399, 0.3891, 0.7027], ["Al", 0.9725, 0.0713, 0.8718], ["O", 0.8507, 0.6586, 0.6505], ["Ga", 0.6478, 0.0639, 0.7718], ["Ga", 0.6036, 0.0562, 0.8899], ["Ga", 0.234, 0.1543, 0.8419], ["O", 0.9043, 0.189, 0.8635], ["O", 0.5005, 0.9951, 0.9649], ["O", 0.5972, 0.86, 0.7613]]}, "structure_after_r2scan": {"lattice_angstrom": [[9.228, 5.328, 0.0], [-9.228, 5.328, 0.0], [0.0, 0.0, 44.634]], "sites_fractional": [["Si", 0.9986, 0.4934, 0.6117], ["Si", 0.1656, 0.8299, 0.6139], ["Si", 0.9962, 0.9966, 0.6164], ["Si", 0.1645, 0.3302, 0.6158], ["Si", 0.3376, 0.6656, 0.6127], ["Si", 0.3381, 0.1651, 0.617], ["Si", 0.5035, 0.4993, 0.6137], ["Si", 0.6682, 0.8331, 0.6125], ["Si", 0.5018, 0.9967, 0.6135], ["Si", 0.666, 0.3362, 0.614], ["Si", 0.8384, 0.6655, 0.6137], ["Si", 0.8301, 0.1628, 0.6141], ["C", 0.1677, 0.6636, 0.6001], ["C", 0.3336, 0.9971, 0.6011], ["C", 0.1683, 0.1638, 0.6029], ["C", 0.3339, 0.4969, 0.6008], ["C", 0.5013, 0.8319, 0.5986], ["C", 0.4988, 0.3318, 0.5999], ["C", 0.6706, 0.6659, 0.5999], ["C", 0.8339, 0.9995, 0.5998], ["C", 0.6656, 0.1668, 0.6006], ["C", 0.8343, 0.4983, 0.5992], ["C", 0.0019, 0.8335, 0.6005], ["C", 0.9988, 0.3281, 0.5993], ["Si", 0.1669, 0.6663, 0.5575], ["Si", 0.3329, 0.9997, 0.5582], ["Si", 0.1669, 0.1661, 0.5591], ["Si", 0.3329, 0.4988, 0.558], ["Si", 0.5001, 0.8334, 0.5571], ["Si", 0.4991, 0.3328, 0.5578], ["Si", 0.6676, 0.6665, 0.5576], ["Si", 0.8337, 0.0003, 0.5577], ["Si", 0.6662, 0.1669, 0.5579], ["Si", 0.8328, 0.4994, 0.5573], ["Si", 0.0002, 0.8338, 0.558], ["Si", 0.9995, 0.3318, 0.5574], ["C", 0.1667, 0.5, 0.5436], ["C", 0.3333, 0.8333, 0.5436], ["C", 0.1667, 1.0, 0.5436], ["C", 0.3333, 0.3333, 0.5436], ["C", 0.5, 0.6667, 0.5436], ["C", 0.5, 0.1667, 0.5436], ["C", 0.6667, 0.5, 0.5436], ["C", 0.8333, 0.8333, 0.5436], ["C", 0.6667, 1.0, 0.5436], ["C", 0.8333, 0.3333, 0.5436], ["C", 0.0, 0.6667, 0.5436], ["C", 0.0, 0.1667, 0.5436], ["Si", 0.1667, 0.5, 0.5012], ["Si", 0.3333, 0.8333, 0.5012], ["Si", 0.1667, 1.0, 0.5012], ["Si", 0.3333, 0.3333, 0.5012], ["Si", 0.5, 0.6667, 0.5012], ["Si", 0.5, 0.1667, 0.5012], ["Si", 0.6667, 0.5, 0.5012], ["Si", 0.8333, 0.8333, 0.5012], ["Si", 0.6667, 1.0, 0.5012], ["Si", 0.8333, 0.3333, 0.5012], ["Si", 0.0, 0.6667, 0.5012], ["Si", 0.0, 0.1667, 0.5012], ["C", 0.1667, 0.6667, 0.487], ["C", 0.3333, 0.0, 0.487], ["C", 0.1667, 0.1667, 0.487], ["C", 0.3333, 0.5, 0.487], ["C", 0.5, 0.8333, 0.487], ["C", 0.5, 0.3333, 0.487], ["C", 0.6667, 0.6667, 0.487], ["C", 0.8333, 0.0, 0.487], ["C", 0.6667, 0.1667, 0.487], ["C", 0.8333, 0.5, 0.487], ["C", 0.0, 0.8333, 0.487], ["C", 0.0, 0.3333, 0.487], ["Si", 0.1667, 0.6667, 0.4447], ["Si", 0.3333, 0.0, 0.4447], ["Si", 0.1667, 0.1667, 0.4447], ["Si", 0.3333, 0.5, 0.4447], ["Si", 0.5, 0.8333, 0.4447], ["Si", 0.5, 0.3333, 0.4447], ["Si", 0.6667, 0.6667, 0.4447], ["Si", 0.8333, 0.0, 0.4447], ["Si", 0.6667, 0.1667, 0.4447], ["Si", 0.8333, 0.5, 0.4447], ["Si", 0.0, 0.8333, 0.4447], ["Si", 0.0, 0.3333, 0.4447], ["C", 1.0, 0.5, 0.4308], ["C", 0.1667, 0.8333, 0.4308], ["C", 0.0, 0.0, 0.4308], ["C", 0.1667, 0.3333, 0.4308], ["C", 0.3333, 0.6667, 0.4308], ["C", 0.3333, 0.1667, 0.4308], ["C", 0.5, 0.5, 0.4308], ["C", 0.6667, 0.8333, 0.4308], ["C", 0.5, 1.0, 0.4308], ["C", 0.6667, 0.3333, 0.4308], ["C", 0.8333, 0.6667, 0.4308], ["C", 0.8333, 0.1667, 0.4308], ["Si", 1.0, 0.5, 0.3883], ["Si", 0.1667, 0.8333, 0.3883], ["Si", 0.0, 0.0, 0.3883], ["Si", 0.1667, 0.3333, 0.3883], ["Si", 0.3333, 0.6667, 0.3883], ["Si", 0.3333, 0.1667, 0.3883], ["Si", 0.5, 0.5, 0.3883], ["Si", 0.6667, 0.8333, 0.3883], ["Si", 0.5, 1.0, 0.3883], ["Si", 0.6667, 0.3333, 0.3883], ["Si", 0.8333, 0.6667, 0.3883], ["Si", 0.8333, 0.1667, 0.3883], ["C", 0.1667, 0.6667, 0.3742], ["C", 0.3333, 0.0, 0.3742], ["C", 0.1667, 0.1667, 0.3742], ["C", 0.3333, 0.5, 0.3742], ["C", 0.5, 0.8333, 0.3742], ["C", 0.5, 0.3333, 0.3742], ["C", 0.6667, 0.6667, 0.3742], ["C", 0.8333, 0.0, 0.3742], ["C", 0.6667, 0.1667, 0.3742], ["C", 0.8333, 0.5, 0.3742], ["C", 0.0, 0.8333, 0.3742], ["C", 0.0, 0.3333, 0.3742], ["H", 0.1667, 0.6667, 0.3502], ["H", 0.3333, 0.0, 0.3502], ["H", 0.1667, 0.1667, 0.3502], ["H", 0.3333, 0.5, 0.3502], ["H", 0.5, 0.8333, 0.3502], ["H", 0.5, 0.3333, 0.3502], ["H", 0.6667, 0.6667, 0.3502], ["H", 0.8333, 0.0, 0.3502], ["H", 0.6667, 0.1667, 0.3502], ["H", 0.8333, 0.5, 0.3502], ["H", 0.0, 0.8333, 0.3502], ["H", 0.0, 0.3333, 0.3502], ["Si", 0.9987, 0.5031, 0.0008], ["Si", 0.1675, 0.8309, 0.9981], ["Si", 0.9988, 0.004, 0.0005], ["Si", 0.1649, 0.3359, 0.0015], ["Si", 0.3384, 0.6682, 0.9989], ["Si", 0.3262, 0.1673, 0.9971], ["Si", 0.5036, 0.5006, 0.9991], ["Si", 0.6683, 0.8364, 0.0009], ["Si", 0.5002, 0.0008, 0.0002], ["Si", 0.6655, 0.3326, 0.0012], ["Si", 0.8308, 0.6678, 0.0009], ["Si", 0.8321, 0.1685, 0.0004], ["C", 0.1697, 0.6673, 0.0132], ["C", 0.3311, 0.0011, 0.012], ["C", 0.165, 0.1688, 0.0144], ["C", 0.3357, 0.5011, 0.0132], ["C", 0.5003, 0.8337, 0.0144], ["C", 0.4968, 0.3306, 0.0132], ["C", 0.6667, 0.669, 0.0143], ["C", 0.8332, 0.0025, 0.0146], ["C", 0.6665, 0.1675, 0.0144], ["C", 0.8323, 0.5017, 0.0149], ["C", 0.0014, 0.8349, 0.0126], ["C", 0.998, 0.3358, 0.0143], ["Si", 0.1675, 0.6671, 0.056], ["Si", 0.332, 0.0003, 0.0554], ["Si", 0.1667, 0.1671, 0.0563], ["Si", 0.3341, 0.5007, 0.0559], ["Si", 0.4995, 0.8328, 0.0563], ["Si", 0.4985, 0.3322, 0.0558], ["Si", 0.6664, 0.6669, 0.0564], ["Si", 0.8331, 0.0007, 0.0566], ["Si", 0.6665, 0.1668, 0.0565], ["Si", 0.833, 0.5003, 0.0567], ["Si", 0.0005, 0.8337, 0.0558], ["Si", 0.999, 0.3338, 0.0565], ["C", 0.1667, 0.5, 0.0704], ["C", 0.3333, 0.8333, 0.0704], ["C", 0.1667, 1.0, 0.0704], ["C", 0.3333, 0.3333, 0.0704], ["C", 0.5, 0.6667, 0.0704], ["C", 0.5, 0.1667, 0.0704], ["C", 0.6667, 0.5, 0.0704], ["C", 0.8333, 0.8333, 0.0704], ["C", 0.6667, 1.0, 0.0704], ["C", 0.8333, 0.3333, 0.0704], ["C", 0.0, 0.6667, 0.0704], ["C", 0.0, 0.1667, 0.0704], ["Si", 0.1667, 0.5, 0.1128], ["Si", 0.3333, 0.8333, 0.1128], ["Si", 0.1667, 1.0, 0.1128], ["Si", 0.3333, 0.3333, 0.1128], ["Si", 0.5, 0.6667, 0.1128], ["Si", 0.5, 0.1667, 0.1128], ["Si", 0.6667, 0.5, 0.1128], ["Si", 0.8333, 0.8333, 0.1128], ["Si", 0.6667, 1.0, 0.1128], ["Si", 0.8333, 0.3333, 0.1128], ["Si", 0.0, 0.6667, 0.1128], ["Si", 0.0, 0.1667, 0.1128], ["C", 0.1667, 0.6667, 0.127], ["C", 0.3333, 0.0, 0.127], ["C", 0.1667, 0.1667, 0.127], ["C", 0.3333, 0.5, 0.127], ["C", 0.5, 0.8333, 0.127], ["C", 0.5, 0.3333, 0.127], ["C", 0.6667, 0.6667, 0.127], ["C", 0.8333, 0.0, 0.127], ["C", 0.6667, 0.1667, 0.127], ["C", 0.8333, 0.5, 0.127], ["C", 0.0, 0.8333, 0.127], ["C", 0.0, 0.3333, 0.127], ["Si", 0.1667, 0.6667, 0.1692], ["Si", 0.3333, 0.0, 0.1692], ["Si", 0.1667, 0.1667, 0.1692], ["Si", 0.3333, 0.5, 0.1692], ["Si", 0.5, 0.8333, 0.1692], ["Si", 0.5, 0.3333, 0.1692], ["Si", 0.6667, 0.6667, 0.1692], ["Si", 0.8333, 0.0, 0.1692], ["Si", 0.6667, 0.1667, 0.1692], ["Si", 0.8333, 0.5, 0.1692], ["Si", 0.0, 0.8333, 0.1692], ["Si", 0.0, 0.3333, 0.1692], ["C", 1.0, 0.5, 0.1832], ["C", 0.1667, 0.8333, 0.1832], ["C", 0.0, 0.0, 0.1832], ["C", 0.1667, 0.3333, 0.1832], ["C", 0.3333, 0.6667, 0.1832], ["C", 0.3333, 0.1667, 0.1832], ["C", 0.5, 0.5, 0.1832], ["C", 0.6667, 0.8333, 0.1832], ["C", 0.5, 1.0, 0.1832], ["C", 0.6667, 0.3333, 0.1832], ["C", 0.8333, 0.6667, 0.1832], ["C", 0.8333, 0.1667, 0.1832], ["Si", 1.0, 0.5, 0.2256], ["Si", 0.1667, 0.8333, 0.2256], ["Si", 0.0, 0.0, 0.2256], ["Si", 0.1667, 0.3333, 0.2256], ["Si", 0.3333, 0.6667, 0.2256], ["Si", 0.3333, 0.1667, 0.2256], ["Si", 0.5, 0.5, 0.2256], ["Si", 0.6667, 0.8333, 0.2256], ["Si", 0.5, 1.0, 0.2256], ["Si", 0.6667, 0.3333, 0.2256], ["Si", 0.8333, 0.6667, 0.2256], ["Si", 0.8333, 0.1667, 0.2256], ["C", 0.1667, 0.6667, 0.2398], ["C", 0.3333, 0.0, 0.2398], ["C", 0.1667, 0.1667, 0.2398], ["C", 0.3333, 0.5, 0.2398], ["C", 0.5, 0.8333, 0.2398], ["C", 0.5, 0.3333, 0.2398], ["C", 0.6667, 0.6667, 0.2398], ["C", 0.8333, 0.0, 0.2398], ["C", 0.6667, 0.1667, 0.2398], ["C", 0.8333, 0.5, 0.2398], ["C", 0.0, 0.8333, 0.2398], ["C", 0.0, 0.3333, 0.2398], ["H", 0.1667, 0.6667, 0.2637], ["H", 0.3333, 0.0, 0.2637], ["H", 0.1667, 0.1667, 0.2637], ["H", 0.3333, 0.5, 0.2637], ["H", 0.5, 0.8333, 0.2637], ["H", 0.5, 0.3333, 0.2637], ["H", 0.6667, 0.6667, 0.2637], ["H", 0.8333, 0.0, 0.2637], ["H", 0.6667, 0.1667, 0.2637], ["H", 0.8333, 0.5, 0.2637], ["H", 0.0, 0.8333, 0.2637], ["H", 0.0, 0.3333, 0.2637], ["O", 0.9903, 0.4764, 0.6488], ["O", 0.7176, 0.3997, 0.7527], ["O", 0.5579, 0.4193, 0.8006], ["O", 0.846, 0.522, 0.6985], ["O", 0.3382, 0.7914, 0.8545], ["Al", 0.9989, 0.3162, 0.7427], ["O", 0.6969, 0.703, 0.6925], ["O", 0.5015, 0.9843, 0.6505], ["O", 0.0556, 0.1065, 0.8307], ["O", 0.6999, 0.2382, 0.9069], ["O", 0.2597, 0.3645, 0.9145], ["Al", 0.7892, 0.1637, 0.8312], ["O", 0.161, 0.8104, 0.6514], ["O", 0.2333, 0.6373, 0.9093], ["Al", 0.8182, 0.6564, 0.7729], ["O", 0.9385, 0.3277, 0.8122], ["Ga", 0.6976, 0.537, 0.6787], ["Al", 0.2307, 0.317, 0.764], ["Ga", 0.973, 0.0421, 0.7928], ["O", 0.4288, 0.9171, 0.9106], ["Al", 0.6143, 0.0238, 0.6843], ["O", 0.9468, 0.3233, 0.7044], ["O", 0.8208, 0.507, 0.9209], ["O", 0.0446, 0.7605, 0.8462], ["O", 0.8027, 0.2197, 0.7518], ["O", 0.678, 0.3421, 0.9643], ["O", 0.9978, 0.1008, 0.9128], ["O", 0.6245, 0.187, 0.6966], ["Al", 0.0233, 0.8493, 0.8771], ["Ga", 0.5516, 0.4095, 0.7467], ["O", 0.8423, 0.821, 0.7914], ["O", 0.2733, 0.7176, 0.7493], ["Ga", 0.3164, 0.8093, 0.6709], ["Ga", 0.2187, 0.786, 0.8267], ["O", 0.0569, 0.7746, 0.9095], ["Ga", 0.9917, 0.376, 0.8775], ["Ga", 0.4191, 0.4266, 0.8913], ["O", 0.861, 0.8695, 0.8718], ["O", 0.7109, 0.95, 0.7018], ["Al", 0.0608, 0.9047, 0.7399], ["O", 0.9858, 0.7231, 0.7539], ["O", 0.1435, 0.3332, 0.6519], ["O", 0.4395, 0.9046, 0.7023], ["Ga", 0.7794, 0.3405, 0.7182], ["Ga", 0.8454, 0.9059, 0.6826], ["O", 0.8265, 0.6567, 0.9636], ["O", 0.9402, 0.9174, 0.7173], ["O", 0.1977, 0.4097, 0.7344], ["O", 0.1486, 0.7992, 0.9606], ["Ga", 0.8279, 0.3282, 0.9387], ["Ga", 0.4452, 0.4769, 0.8188], ["Ga", 0.8398, 0.0194, 0.9401], ["Al", 0.1108, 0.6682, 0.7707], ["Al", 0.1263, 0.4448, 0.8171], ["O", 0.4782, 0.0387, 0.7622], ["Ga", 0.6341, 0.7651, 0.7279], ["O", 0.8321, 0.1732, 0.9628], ["O", 0.0027, 0.3752, 0.9179], ["O", 0.6595, 0.3546, 0.6504], ["Al", 0.8353, 0.3763, 0.7826], ["O", 0.8675, 0.4372, 0.8638], ["O", 0.3576, 0.6778, 0.65], ["Al", 0.3177, 0.645, 0.874], ["O", 0.6777, 0.8522, 0.964], ["O", 0.5697, 0.6828, 0.8254], ["O", 0.3566, 0.3533, 0.8524], ["Al", 0.6973, 0.3925, 0.8862], ["O", 0.9932, 0.0203, 0.964], ["O", 0.1107, 0.0215, 0.7719], ["O", 0.8503, 0.5459, 0.7997], ["O", 0.9768, 0.9836, 0.6524], ["Al", 0.66, 0.4828, 0.944], ["Ga", 0.6713, 0.8201, 0.7965], ["Ga", 0.5195, 0.6689, 0.6696], ["O", 0.1463, 0.0395, 0.8756], ["O", 0.9918, 0.5107, 0.9636], ["Ga", 0.2433, 0.8152, 0.9218], ["O", 0.6814, 0.9551, 0.914], ["Ga", 0.3015, 0.0543, 0.7752], ["O", 0.6815, 0.2187, 0.8035], ["O", 0.7791, 0.0279, 0.8026], ["O", 0.1712, 0.4798, 0.8567], ["Ga", 0.5242, 0.8631, 0.9421], ["O", 0.5275, 0.5042, 0.9633], ["O", 0.2983, 0.1642, 0.9608], ["O", 0.3646, 0.167, 0.6531], ["O", 0.1685, 0.6532, 0.6936], ["O", 0.829, 0.1689, 0.6512], ["O", 0.5648, 0.2705, 0.861], ["Ga", 0.1602, 0.1893, 0.9399], ["O", 0.4485, 0.6522, 0.7083], ["Ga", 0.2614, 0.5909, 0.7204], ["O", 0.364, 0.2704, 0.7569], ["Ga", 0.6704, 0.7122, 0.8636], ["O", 0.04, 0.211, 0.7679], ["Al", 0.9666, 0.6514, 0.9419], ["O", 0.1419, 0.6085, 0.8066], ["O", 0.4795, 0.626, 0.8816], ["Ga", 0.5503, 0.2632, 0.8217], ["Ga", 0.1931, 0.4817, 0.9351], ["O", 0.3532, 0.1253, 0.8151], ["O", 0.2193, 0.8567, 0.7899], ["O", 0.5681, 0.4228, 0.9091], ["O", 0.5188, 0.5133, 0.6507], ["Al", 0.3633, 0.9, 0.7373], ["Al", 0.9855, 0.3189, 0.6668], ["O", 0.0003, 0.474, 0.7589], ["Ga", 0.8795, 0.5825, 0.8397], ["O", 0.2697, 0.4242, 0.7985], ["Al", 0.5161, 0.2478, 0.6766], ["O", 0.3521, 0.6715, 0.9613], ["O", 0.6503, 0.6185, 0.7532], ["Ga", 0.0015, 0.6257, 0.6734], ["O", 0.2433, 0.9636, 0.7323], ["O", 0.7305, 0.5779, 0.8623], ["O", 0.6621, 0.8336, 0.649], ["O", 0.1543, 0.3373, 0.9647], ["O", 0.6351, 0.0378, 0.8513], ["O", 0.5463, 0.3872, 0.7028], ["Al", 0.9791, 0.0709, 0.872], ["O", 0.8545, 0.6588, 0.6506], ["Ga", 0.6568, 0.0647, 0.772], ["Ga", 0.6069, 0.0552, 0.8899], ["Ga", 0.2422, 0.1539, 0.8425], ["O", 0.9109, 0.1885, 0.8634], ["O", 0.5028, 0.9939, 0.9645], ["O", 0.6067, 0.8605, 0.7613]]}, "definitions": "The barrier for holes is the channel's valence edge less the insulator's, and that for electrons is the insulator's conduction edge less the channel's. By our own rule, the glass's valence edge passes over one filled level for every 20 anions, which in oxides usually puts it 0.2 to 0.7 eV under the highest, and with nitrogen can put it further. Its conduction edge passes over up to as many empty levels that are spread over fewer than ten atoms.", "run_times": ["r²SCAN and HSE06 on the channel's crystal (8 atoms): 8 s on 16 vCPUs (Intel Xeon).", "melt, quench and vibrations of the glass with PET-MAD, 6 runs (125 atoms): 1,431 to 3,516 s each on 4 vCPUs (AMD EPYC, Intel Xeon).", "r²SCAN relaxation of the glass in the DFT code, 6 runs (125 atoms): 185 to 654 s each on 16 vCPUs (AMD EPYC, Intel Xeon).", "levels of the glass in the DFT code, once with HSE06 and twice with dielectric-dependent PBE0, 6 runs (125 atoms): 289 to 630 s each on 16 vCPUs (AMD EPYC, Intel Xeon).", "melt and quench of the insulator on the channel with PET-MAD, 10 runs (295 atoms): 761 to 2,225 s each on 16 vCPUs (AMD EPYC, Intel Xeon).", "r²SCAN relaxation of the stack in the DFT code, 10 runs (391 atoms): 231 to 528 s each on 16 vCPUs (Intel Xeon)."]}